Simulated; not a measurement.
{"property": "binding of a point defect to a dislocation", "host": "GaP", "host_structure": "zinc-blende", "dislocation": "perfect 60° dislocation", "burgers_vector": "1/2⟨110⟩, 3.86 Å long", "line": "⟨110⟩", "glide_plane": "{111}", "core": "Ga core", "form": "glide set, with a 5/7 ring and a single period (rings as seen along the line)", "defect": "Au in place of Ga", "series": ["Substitutes for Ga, and its vacancy, at the perfect 60° dislocation (Ga core) in GaP, by defect", "Au in place of Ga at the dislocations of GaP, by dislocation"], "definition": "The defect's energy in the perfect crystal less that at its best place found at the core, each over the same cell without it, so that a positive value means attraction. The defect is defined by the atoms added and removed, and may take any shape. The main value has the Fermi level at the middle of each method's own gap, and on each side the charge that HSE06 makes stable there, among those found. The cores' own bands keep their filling.", "cell": "A periodic cell of 576 atoms, 15.4 Å long along the line, has two straight dislocations of opposite sign. Each lies 19 Å from the nearest other, and the cell was strained to cancel its mean stress, except along the line. They were begun undissociated, and the cell is too small for widely split partials. The two cores are chemically unlike, and can carry opposite charges, which shifts each one's electrostatic potential. One dislocation takes the defect.", "method": "Plane-wave PAW DFT in our DFT code, at 0 K, with no vibrations or spin–orbit coupling. Every run has a cutoff of 330 eV (the middle of its fade, and below the program's default for many elements) and Gaussian smearing of 0.01 eV. r²SCAN relaxed the structures, at its own lattice. The values in HSE06 and a dielectric-dependent r²SCAN hybrid (10.7% exact exchange, which is 1/ε∞ in r²SCAN) are single points on those. Each supercell's energy follows our DFT code's search for lower electronic states, magnetic ones included. The reference is a perfect supercell of 576 atoms with the same length along the line. Forces are under 0.02 eV/Å, at the k-point (¼, ¼, ¼). Charged cells have Kumagai and Oba's correction, with r²SCAN's static permittivity (a mean of 11.4), and the two cells are aligned by the potential at the atoms farthest from the cores. A charge counts only where our own test finds its carriers bound to the defect, and not spread through the cell or along a core. A carrier that only a hybrid's own relaxation would trap is missed.", "search": "At the core the learned potential PET-MAD made 56 relaxations, from unlike sites and from random leaps. At each charge of the main search another learned potential relaxed 36 starts. DFT relaxed 22 structures: the lowest of those and some sites picked for their strain or bonding, and at other charges its own lowest and some with a bond opened. The perfect crystal was searched likewise, with 8 in DFT.", "known_errors": "This kind of calculation missed its small check against measurements. In Si, r²SCAN binds neutral O 44% and neutral B 90% more strongly than measured, and neutral Au 53% more weakly, though measurements average over sites. A weaker check of sites, mostly against images of nitride alloys, passed with 9 of 10: in eight cases in GaN, AlN and diamond (four from one experiment) r²SCAN puts the solute on the observed side of the core, as its size alone would, and in GaN it picks the dislocation that gathers more Al, but not the one that gathers more Mg. Binding energies in other hosts, and the charge levels, are unchecked. In 15 repeats, a cell with 1.8 times the atoms changed r²SCAN's binding by 0.025 eV (3%) on average, and by up to 0.08 eV (20%) for a charged dopant in GaAs. In 5, a longer line changed it by 0.016 eV (1%) on average. In 29 random cases, two searches from different seeds, one twice as wide and neither with exchanges of atoms, gave main values within 0.05 eV in 25. For a vacancy and an interstitial in SiC they differed by 0.6 and 0.7 eV (19 and 66%). In 6 cases the energy at some charge differed by over 0.1 eV, so the other charges and the levels are less sure. On 67 bindings in 14 semiconductors, r²SCAN in VASP differed by 0.024 eV (2%) on average, and at most by 0.18 eV (43%), for Cu in InP. That leaves out five in which VASP ended in another spin state, and those in which it gave no value. In 58 tests of r²SCAN, PBEsol and RPBE on small cells, these settings gave forces within 0.5% of those at 600 eV with the default cores.", "doubts": ["A charged defect's binding here includes the electrostatic potential of a charged line, which depends on the distance to the other core, and in a real crystal on its screening."], "charge": {"at_the_core": -2, "in_the_perfect_crystal": -2}, "binding_energy_eV": {"r²SCAN": 1.69, "HSE06": 1.69, "dielectric-dependent r²SCAN hybrid": 1.7}, "agreement": "All find attraction. They span 0.01 eV, or 1% of their mean size.", "by_charge": {"+2": {"r²SCAN at the core": "leaves holes in a band", "r²SCAN in the perfect crystal": "4 P at 2.40–2.41 Å, 0.0 μB, and metastable, as freeing carriers to a band gains 0.15 eV"}, "+1": {"r²SCAN at the core": "not calculated", "r²SCAN in the perfect crystal": "4 P at 2.41–2.42 Å, 3.0 μB"}, "0": {"r²SCAN at the core": "2 P + 1 Ga at 2.29–2.65 Å, 0.0 μB", "r²SCAN in the perfect crystal": "4 P at 2.40–2.41 Å, 0.0 μB", "binding_eV": {"r²SCAN": 1.73, "HSE06": 1.95}}, "−1": {"r²SCAN at the core": "2 P + 2 Ga at 2.37–2.64 Å, 1.0 μB", "r²SCAN in the perfect crystal": "4 P at 2.40–2.41 Å, 1.0 μB", "binding_eV": {"r²SCAN": 1.42, "HSE06": 1.43}}, "−2": {"r²SCAN at the core": "2 P + 2 Ga at 2.37–2.59 Å, 0.0 μB", "r²SCAN in the perfect crystal": "4 P at 2.40 Å, 0.0 μB", "binding_eV": {"r²SCAN": 1.69, "HSE06": 1.69}}}, "charge_levels": {"about": "Transitions between the charges that count, in eV above the perfect crystal's valence edge, so with no shallow, hydrogen-like ones. HSE06 has only the charges that r²SCAN makes stable, or nearly so, in or near its gap, at the core or in the crystal. The core's are given only within the window in which the clean core stays neutral, as judged by the clean array's bands and by opening or forming a bond to trap two carriers, with like trials of one. Here it's narrowed by a deeper trap, which separate runs found by relaxing a guest's charged form without the guest.", "r²SCAN": {"crystal's_gap": 1.85, "in_the_perfect_crystal": {"+1/0": 0.07, "0/−1": 0.4, "−1/−2": 0.81}, "window": [0.22, 1.11], "at_the_core": {"0/−2": 0.63}, "binding_eV_with_the_Fermi_level_at_the_window's_ends": [1.73, 1.69]}, "HSE06": {"crystal's_gap": 2.23, "in_the_perfect_crystal": {"+1/0": 0.13, "0/−1": 0.55, "−1/−2": 1.0}, "window": [0.28, 1.47], "at_the_core": {"0/−2": 0.9}, "binding_eV_with_the_Fermi_level_at_the_window's_ends": [1.95, 1.69]}}, "by_place": {"about": "r²SCAN's binding at each unlike place that it relaxed, with the charge 0 there and in the perfect crystal. It leaves out 2 where the defect didn't hold that charge or the other dislocation changed, which may be lower.", "columns": ["x from the core's middle (Å)", "y", "the clean site's volume (% over the crystal's)", "nearest atoms", "binding (eV)"], "rows": [[-0.3, 1.1, 18.7, "2 P + 1 Ga at 2.29–2.65 Å", 1.73], [0.3, 0.8, 18.7, "3 P + 3 Ga at 2.43–2.87 Å", 1.7], [-0.3, 0.9, 18.7, "2 P + 2 Ga at 2.34–2.48 Å", 1.33], [2.2, 0.9, 0.0, "3 P + 1 Ga at 2.35–2.48 Å", 1.25], [-1.4, 3.7, -6.7, "4 P + 1 Ga at 2.39–2.80 Å", 0.81], [-9.1, -8.9, 0.2, "4 P at 2.40–2.42 Å", 0.18, "between the dislocations"]]}, "structures_in_r²SCAN": {"about": "Of the main states. Atoms are given in Å from the guest, with z along the line, and at the core y normal to {111}. The crystal's nearest neighbours are 2.36 Å apart. A Löwdin charge depends on its basis, and suits only a comparison of the two places.", "clean_core": {"period_ang": 3.86, "in_7.71_ang_of_line": {"rings_of_3_4_5_or_7_atoms": {"5": 2, "7": 6}, "atoms_without_their_four_usual_neighbours": {"Ga bonded to 1 Ga and 2 P": 2, "Ga bonded to 1 Ga and 3 P": 2}}, "shortest_and_longest_bonds_ang": {"Ga–P": [2.28, 2.56], "Ga–Ga": [2.41, 2.41]}, "least_and_greatest_bond_angle_deg": [93, 143]}, "at_the_core": {"ang_from_the_core's_middle": 0.8, "side": "the extra half-plane's (compressed)", "clean_site's_Voronoi_volume_percent_over_the_crystal's": 18.7, "clean_site's_neighbours": {"Ga": 1, "P": 2}, "electron's_potential_energy_at_the_clean_site_over_the_far_atoms'_eV": -0.22, "nearest_atoms": "2 P + 2 Ga at 2.37–2.59 Å", "ang_off_its_site": 0.6, "host_atoms_that_moved_over_0.3_bonds": 1, "Lowdin_charge_e": 0.62, "moment_added_to_the_cell_muB": 0.0, "charge_correction_eV": 0.27, "atoms": ["Au 0.00 0.00 0.00", "P -2.03 -0.97 -0.76", "Ga 2.39 0.14 0.30", "Ga 0.14 0.12 2.56", "P -0.26 2.16 -1.40", "Ga -3.14 -0.18 1.10", "Ga -1.35 3.07 0.49", "Ga -1.27 -3.19 -0.47", "P -0.34 2.42 2.48", "P 3.14 -0.87 -1.75", "P -1.90 -0.90 3.05", "P 2.85 2.42 0.38", "Ga 1.79 3.16 -1.54", "P 3.39 -0.94 2.07", "Ga -3.08 -0.12 -2.71", "P 0.10 -3.86 1.52", "P -3.47 2.18 0.80"]}, "in_the_perfect_crystal": {"nearest_atoms": "4 P at 2.40 Å", "ang_off_its_site": 0.01, "host_atoms_that_moved_over_0.3_bonds": 0, "Lowdin_charge_e": 0.7, "moment_added_to_the_cell_muB": 0.0, "charge_correction_eV": 0.27, "atoms": ["Au 0.00 0.00 0.00", "P 1.14 -0.80 1.95", "P -2.26 -0.80 0.00", "P 0.00 2.40 0.00", "P 1.14 -0.80 -1.95", "Ga 0.04 -0.03 3.83", "Ga 0.04 -0.03 -3.83", "Ga -3.34 -0.03 1.89", "Ga -1.08 3.16 1.89", "Ga -3.34 -0.03 -1.89", "Ga -1.08 3.16 -1.89", "Ga 2.18 3.16 0.00", "Ga -2.25 -3.11 0.00", "Ga 3.31 -0.03 1.95", "Ga 1.13 -3.11 1.95", "Ga 3.31 -0.03 -1.95", "Ga 1.13 -3.11 -1.95"]}}, "run_times": ["r²SCAN relaxation of the host alone in the dipole's cell, with a search for lower electronic states, in our DFT code (576 atoms): 45 s on one H100.", "a search of a defect's sites and shapes, with the learned potential PET-MAD, 2 runs (576 atoms): 190 to 312 s each on 16 vCPUs (AMD EPYC, AMD EPYC 9755).", "r²SCAN relaxation of the defect in the dipole's cell, with a search for lower electronic states, in our DFT code, 22 runs (576 atoms): 57 to 287 s each on one H100.", "relaxations with a learned potential, and not DFT, 9 runs (576 atoms): 3 to 9 s each on one shared H100.", "r²SCAN relaxation of the host after the guest has left, in the dipole's cell, with a search for lower electronic states, in our DFT code, 3 runs (576 atoms): 47 to 53 s each on one H100.", "HSE06 single point of the defect in the dipole's cell, with a search for lower electronic states, in our DFT code, 3 runs (576 atoms): 115 to 154 s each on one H100.", "HSE06 single point of the host alone in the dipole's cell, with a search for lower electronic states, in our DFT code (576 atoms): 85 s on one H100.", "r²SCAN relaxation of carriers that the clean core traps, in the dipole's cell, with a search for lower electronic states, in our DFT code, 6 runs (576 atoms): 64 to 160 s each on one H100.", "HSE06 single point of carriers that the clean core traps, in the dipole's cell, with a search for lower electronic states, in our DFT code, 2 runs (576 atoms): 90 to 91 s each on one H100.", "dielectric-dependent r²SCAN hybrid single point of the defect in the dipole's cell, with a search for lower electronic states, in our DFT code (576 atoms): 127 s on one H100.", "dielectric-dependent r²SCAN hybrid single point of the host alone in the dipole's cell, with a search for lower electronic states, in our DFT code (576 atoms): 116 s on one H100.", "r²SCAN relaxation of the host alone in the perfect supercell, with a search for lower electronic states, in our DFT code (576 atoms): 35 s on one H200.", "r²SCAN relaxation of the defect in the perfect supercell, with a search for lower electronic states, in our DFT code, 8 runs (576 atoms): 53 to 349 s each on one H100.", "HSE06 single point of the defect in the perfect supercell, with a search for lower electronic states, in our DFT code, 5 runs (576 atoms): 109 to 2,693 s each on one H100.", "HSE06 single point of the host alone in the perfect supercell, with a search for lower electronic states, in our DFT code (576 atoms): 79 s on one H200.", "dielectric-dependent r²SCAN hybrid single point of the defect in the perfect supercell, with a search for lower electronic states, in our DFT code (576 atoms): 132 s on one H100.", "dielectric-dependent r²SCAN hybrid single point of the host alone in the perfect supercell, with a search for lower electronic states, in our DFT code (576 atoms): 112 s on one H200."]}